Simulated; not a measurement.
{"formula": "GaAl3Sb4", "space_group": "P-43m", "property": "point defect", "of": {"defect": "Si on Al's site"}, "method": {"name": "HSE06 supercell at one k-point, with the atoms held where r²SCAN+rVV10 left them after a search in PBEsol, and corrected for its size", "program": "VASP 6.6.1, with our DFT code for the band gap and the permittivities, and pydefect 0.10.1 for the correction", "known_error": "Twenty donors' levels were 0.13 eV from measured ones on average, but the eight deeper than 0.1 eV were 0.3 off and the worst 1.2."}, "notes": ["Charges from +1 to −3 were calculated, in a supercell of 48 atoms whose images lie 10.6 Å apart. There, at one mean-value k-point, away from Γ, VASP relaxed 15 defect structures with PBEsol, and then, with r²SCAN+rVV10, the best at each charge that the defect held. A relaxation stops, often at its first step in the second functional, once it is predicted to gain under 4 meV more in the first or 8 meV in the second, and that gain is counted. One that runs out of steps may have up to 50 meV left. The size correction (after Kumagai and Oba) uses a static permittivity of 12.5.", "A DX centre isn't ruled out, since the search has missed that deep state of charge −1 in other such donors. Only the nearest neighbours are listed, so longer bonds may be left out.", "A shallow level's depth isn't the hybrid's own, since the model takes its mass and permittivity from the study in r²SCAN.", "The remaining notes are on the crystal's structure and ground state.", "Without spin–orbit coupling, a narrow gap in r²SCAN+rVV10 of a compound of Sb, Te, Hg or Tl can be too wide as well as too narrow.", "With spin–orbit coupling a gap in r²SCAN+rVV10 is usually too narrow, so it needn't be nearer the real one than the gap without."], "structure": {"cell": {"a": 6.146}, "sites": [["Ga", "1a", 0, 0, 0], ["Al", "3c", 0, 0.5, 0.5], ["Sb", "4e", 0.2494, 0.2494, 0.2494]], "relaxed_in": "r²SCAN+rVV10", "starting_structure": "an ordered model of a disordered alloy, made by putting other elements into a structure from the Materials Project or the Crystallography Open Database and relaxing it with the learned potential PET-OMat"}, "values": {"host_band_gap_eV": 1.12, "stable_charges": [1, 0], "transition_levels": [{"charges": "+1/0", "above_valence_band_eV": 1.11, "below_conduction_band_eV": 0.01, "kind": "shallow donor"}]}, "ground_state": {"method": "r²SCAN+rVV10", "program": "our DFT code", "energy_above_hull_meV_per_atom": 2, "magnetic_order": "none"}, "notes_on_the_results": {"notes": ["VASP then ran HSE06 on two of the defect's structures and on the perfect cell, with the atoms held. Those are the states that were stable in r²SCAN or might become so, and the hybrid hasn't tested any other charge. The valence-band top is the perfect cell's highest level, moved by r²SCAN's step from its k-point to the true top, and the gap of 1.1 eV is HSE06's by our DFT code. These values leave out spin–orbit coupling, which narrows the ground state's gap by 0.21 eV.", "As the Fermi level rises through the gap, the defect's charge goes from +1 to 0. (+1/0) is shallow: no deeper state of its electron was found, and a hydrogen-like model with a calculated band mass of 0.14 free-electron masses binds it by roughly 0.012 eV. No negative state was found to be stable in the gap.", "Counting from the valence-band top, the study from r²SCAN+rVV10's energies, in the same gap, has (+1/0) shallow, about 0.012 eV from the conduction-band bottom by a hydrogen-like model.", "At a charge of +1, it has 4 Sb at 2.62 Å, where Al had 4 Sb at 2.66 Å."]}, "run_times": {"this_property": ["Our DFT code, r²SCAN single point, 2 runs (8 atoms): 5 s (54 k-points) and 8 s (256 k-points) on 4 vCPUs (AMD EPYC).", "Our DFT code, r²SCAN single point with band energies, 3 runs (8 atoms, 5×5×5 k-mesh): from 6 s (bands at 4 k-points) to 11 s (bands at 36 k-points) on 4 vCPUs (AMD EPYC), summing to 23 s.", "Our DFT code, HSE06 single point (8 atoms, 54 k-points): 17 s on 16 vCPUs (AMD EPYC).", "Our DFT code, r²SCAN DFPT Γ-point phonons, permittivity and Born charges with their ground state (8 atoms, 5×5×5 k-mesh, 7×7×7 k-mesh for the density and further k-points of its own for the field's response): 27 s on 16 vCPUs (AMD EPYC).", "pydefect, finite-size charge corrections, 17 runs: 2 to 3 s each on 4 vCPUs (AMD EPYC), summing to 43 s.", "Its runs, timed or not, include those on the perfect crystal, and the semilocal search for the defect's structures."]}}